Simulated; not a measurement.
{"formula": "TbMnO3", "space_group": "Pnma", "property": "relaxed structure and ground state", "method": {"name": "r²SCAN+U (U = 1.7 eV on Mn)", "program": "our DFT code", "in_general": "The crystal is relaxed with density functional theory in our DFT code, a plane-wave PAW code, using r²SCAN+U, with spin. That is r²SCAN, a meta-GGA functional, with Dudarev's U of 1.4 eV on Ti, 1 eV on V, 1 eV on Cr, 1.7 eV on Mn, 2.5 eV on Fe, 2.3 eV on Co, 2.4 eV on Ni, 2.7 eV on Mo and 3 eV on W. DFT starts from a learned potential's guess (PET-MAD or PET-OMat) where that lies near the starting structure, and from the starting structure too where the guess goes far. A few collinear magnetic orders are tried wherever a moment survives, and the relaxation keeps the starting symmetry unless such an order, or an order of the orbitals, lowers it. All this is at 0 K, for perfectly ordered crystals, without zero-point energy, spin–orbit coupling or long-range dispersion forces. Each U acts on the metal's d orbitals, made orthogonal to its neighbours' orbitals. Shinagawa et al. fitted the values to oxides' enthalpies and cathodes' voltages (2026, arXiv:2611.35542), and we refitted V's and Fe's to measured enthalpies, since theirs act on other orbitals and are too strong on these. With a U the d electrons can settle in several states. So where a magnetic ion's electrons have a choice of orbitals, or a magnet has little or no gap, our DFT code searches for the lowest state within the cell. Where its orbitals have less symmetry than the crystal, the atoms are free to follow. Bonding puts some charge into orbitals that are formally empty, most often under 0.4 of an electron for each orbital and spin, but up to about 0.75 in those that point at the anions around trivalent or tetravalent Mn or Ni. So a d shell's printed occupations add up to more than its ion's count, by about 0.3 for a divalent ion in an oxide, 1 for a trivalent one, 2 for a tetravalent one, and 2 to 4.5 where it is formally empty.", "caveats": ["Holding 4f in the core leaves false steps in formation energy. Beyond La's own error against measurement, our sesquioxides in plain r²SCAN are bound too weakly by 0.4 eV for each Pr, 0.25 for Nd and 0.1 for Sm, and too strongly by up to 0.1 for Tb to Er and 0.2 for Tm.", "The steps are smaller in alloys. The energy above competing phases mostly cancels these steps. A frozen 4f shell overstates the lanthanides' contraction. In our r²SCAN tests against measured cells, insulators' volumes were typically 2% too large with Pr or Nd and 1 to 2% too small with Dy to Tm, against 0.5% too large with Y, La or Lu.", "Tb's filled 4f level can really lie above the anions' bands, and narrow the gap greatly. Tb₂O₃'s measured optical gap is 3.8 eV (quoted by Gillen et al., arXiv:1208.0503), while in our test HSE06 gave 5.1 with that shell frozen.", "The reference energies of O₂, F₂, Cl₂ and each metal with a U, and most values of U, were fitted to measured formation enthalpies, which may have included this crystal's.", "Our PAW files hold the 4f electrons of Tb in the core, as those of a trivalent ion, so its 4f moments and levels are left out unless a method treats that shell by name."]}, "notes": ["Tb is calculated as trivalent, with its 4f electrons held in the core, so their moment and levels are left out. Its PAW file is pslibrary's, regenerated by Quantum ESPRESSO 7.5's atomic code with an added f projector that was set by agreement with VASP.", "Holding 4f in the core leaves false steps in formation energy. Beyond La's own error against measurement, our sesquioxides in plain r²SCAN are bound too weakly by 0.4 eV for each Pr, 0.25 for Nd and 0.1 for Sm, and too strongly by up to 0.1 for Tb to Er and 0.2 for Tm. Gd's and Lu's, with 4f in the valence, are 0.15 and 0.2 too weak on that scale. The steps are smaller in alloys. The energy above competing phases mostly cancels these steps. A frozen 4f shell overstates the lanthanides' contraction. In our r²SCAN tests against measured cells, insulators' volumes were typically 2% too large with Pr or Nd and 1 to 2% too small with Dy to Tm, against 0.5% too large with Y, La or Lu. Tb's filled 4f level can really lie above the anions' bands, and narrow the gap greatly. Tb₂O₃'s measured optical gap is 3.8 eV (quoted by Gillen et al., arXiv:1208.0503), while in our test HSE06 gave 5.1 with that shell frozen."], "caution": "Some of these results are doubtful; see the notes after them.", "values": {"volume_Å3_per_atom": 11.44, "density_g_per_cm3": 7.6, "band_gap_eV": 0.52, "least_direct_gap_eV": 0.52, "magnetic_order_without_4f_moments": "ferromagnetic", "net_spin_moment_without_4f_moments_μB_per_formula_unit": 4.0, "largest_atomic_spin_moment_without_4f_moments_μB": 3.34}, "structure": {"cell": {"a": 5.845, "b": 7.403, "c": 5.287}, "sites": [["Tb", "4c", 0.0832, 0.25, 0.4818], ["Mn", "4a", 0, 0, 0], ["O", "4c", 0.4632, 0.25, 0.6119], ["O", "8d", 0.1741, 0.5534, 0.7029]], "relaxed_in": "r²SCAN+U (U = 1.7 eV on Mn)", "starting_structure": "a measured one from the Crystallography Open Database", "before_relaxation": {"space_group": "Pnma", "cell": {"a": 5.856, "b": 7.401, "c": 5.302}, "sites": [["Tb", "4c", 0.081, 0.25, 0.4836], ["Mn", "4a", 0, 0, 0], ["O", "4c", 0.4694, 0.25, 0.6083], ["O", "8d", 0.1733, 0.5523, 0.7085]]}}, "measured": ["Measured at an unlisted temperature: a = 5.856 Å, b = 7.401 Å and c = 5.302 Å (Blasco et al., Physical Review B 62, 5609, 2000; COD 1525688). The relaxed volume is 0.4% smaller. In the measured cell, the relaxed fractional coordinates put every atom within 0.05 Å of its measured place."], "notes_on_the_results": {"notes": ["Relaxed TbMnO₃: space group Pnma, 20 atoms in the primitive cell, 11.44 Å³ per atom, 7.60 g/cm³", "Neighbours: Tb has 8 O at 2.26 to 2.59 Å [1 more O at 3.22 Å]. Mn has 6 O (2 at 1.91, 2 at 1.96 and 2 at 2.22 Å) [MnO₆ octahedron, uneven bonds, angles 86 to 94°]. O1 has 2 Mn at 1.96 Å (142° apart) and 2 Tb at 2.26 and 2.33 Å. O2 has 2 Mn at 1.91 and 2.22 Å and 3 Tb (1 at 2.31, 1 at 2.51 and 1 at 2.59 Å). The shortest Tb–Mn distance is 3.06 Å, Mn–Mn 3.70 Å and Tb–Tb 3.81 Å.", "Formation energy: −3.059 eV per atom, from hcp Tb (space group P6_3/mmc; taken without spin, though weak 5d moments would lower it by about 20 meV per atom), Mn's fitted energy and O₂'s fitted energy.", "Magnetism: ferromagnetic, with a net moment of 4.00 μB per formula unit (μ₀M = 0.815 T). The pairs that O bridges at over 140° are Mn–O–Mn at 3.70 Å (142°) and 3.94 Å (145°). The moments within atomic spheres, whose radii are about 0.4 of each atom's shortest bond and so grow with it, are Mn 3.34, O2 0.04 μB. Tb's 4f moment is left out, since its 4f electrons are held in the core.", "This is the lowest state found from 18 collinear starts. On the structure relaxed from parallel spins, rougher runs with fewer k-points give the states these energies in meV per Mn, by the share of Mn–Mn pairs that are opposed: parallel, 0; half at 3.70 Å, none at 3.94 Å and none at 5.29 Å, +2.4; all at 3.70 Å, none at 3.94 Å and none at 5.29 Å, +4.4; none at 3.70 Å, 1/4 at 3.94 Å and half at 5.29 Å, +8.3; all at 3.70 Å, all at 3.94 Å and none at 5.29 Å, +46. With each relaxed and with the full k-points, the best other state of short period lies 4.1 meV per Mn higher. An order that turns over less often, as with two layers up and two down, or unevenly, as with one spin in four, lies closer to parallel spins, at +2.3 meV per Mn with the full k-points, but isn't counted as the best other state. The gap depends on that small lead: on the k-points of the final runs in r²SCAN+U, the opposed order at +4.1 meV per Mn has a gap about 0.9 eV wider than this one's. The list leaves out further states, from +15.9 up.", "Occupations of the d shells' natural orbitals, out of 1 for each spin, with U = 1.7 eV on Mn: Mn, majority 1.00 × 2, 0.99, 0.96, 0.50 and minority 0.24, 0.14, 0.09, 0.08, 0.06.", "These electrons may settle in several states, and this is the lowest that a search found in this cell.", "Band gap (r²SCAN+U): 0.52 eV, direct, at a point near k = (0, 0, 0.2). Both edges belong to the majority spin. Here k is in the reciprocal axes of the conventional cell."]}, "run_times": {"this_calculation": ["Our DFT code, r²SCAN+U single point, 7 runs (20 atoms, spin-polarised): from 10 s (24 k-points, light settings) to 33 s (64 k-points, light settings) on 4 vCPUs (AMD EPYC), summing to 2.7 min.", "Our DFT code, r²SCAN+U single point, 23 runs (spin-polarised): from 8 s (20 atoms, 72 k-points, light settings) to 60 s (40 atoms, 96 k-points) on 16 vCPUs, summing to 7.6 min.", "Our DFT code, r²SCAN+U search for the lowest filling of the orbitals, 2 runs (20 atoms, 18 k-points, spin-polarised, light settings): 10 s each on 4 vCPUs (AMD EPYC).", "Our DFT code, r²SCAN+U relaxation, 4 runs (spin-polarised): from 54 s (20 atoms, 90 k-points, 7 steps) to 6.4 min (40 atoms, 96 k-points, 6 steps) on 16 vCPUs, summing to 12 min.", "Our DFT code, r²SCAN+U single point with band energies, 3 runs (20 atoms, 192 k-points, spin-polarised): from 17 s (bands at 13 k-points) to 43 s (bands at 9 k-points) on 16 vCPUs (AMD EPYC), summing to 94 s.", "Together these used 5.9 vCPU-hours."]}}